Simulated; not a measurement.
{"formula": "Pd8Au2In", "space_group": "C2/m", "property": "optical response and colour of a metal", "method": {"name": "r²SCAN", "program": "dft", "known_error": "In our tests on 21 metals, its reflectance near 633 nm missed the measured one by 4 percentage points in the median, but by 19 to 28 in copper, TiN and AuAl₂, and in an earlier test by 38 in VN."}, "notes": ["The spectrum is that of independent particles, without local fields or spin–orbit coupling. The free electrons' damping isn't calculated, but taken as 0.1 eV. The transitions between bands are smeared by 0.1 eV, and their lifetimes, which would smooth peaks and dips, are left out.", "A reflectance is a flat surface's at normal incidence, and the colour is that of its mirror reflection in daylight. They and ε are means over polarisations. The film is free-standing and has that mean ε, and the sunlight is AM1.5G. The sphere is far smaller than the wavelength, and a value for a range is a mean over photon energy.", "The lowest plasmon is taken as the first energy at which ε₁ rises through zero with an ε₂ under 2, or under 5 if that zero is sharp."], "values": {"unscreened_plasma_energy_of_free_electrons_eV": 4.4, "least_unscreened_plasma_energy_over_polarisations_eV": 3.94, "polarisation_of_plasmon_and_onset": "in the direction in which the crystal conducts best", "lowest_plasmon_eV": null, "interband_onset_eV": null, "reflectance_percent": {"450 nm": 57, "550 nm": 62, "633 nm": 65, "650 nm": 66}, "permittivity_at_633_nm": {"ε1": -10, "ε2": 18}, "interband_ε2": {"0.5 eV": 87, "0.75 eV": 70, "1 eV": 46, "1.25 eV": 34, "1.5 eV": 26, "2 eV": 17, "3 eV": 10, "5 eV": 5.3}, "plasmonic_quality_−ε1/ε2_at_633_nm": 0.55, "colour_CIELAB": {"L*": 83, "a*": 1, "b*": 4, "C*": 4}, "sunlight_absorbed_by_an_opaque_piece_percent": 32, "daylight_through_a_10_nm_film_percent": 26, "width_of_hyperbolic_range_eV": 0.0, "absorption_of_a_small_sphere_in_water_um2_per_um3": {"400 to 700 nm": 19, "700 to 1350 nm": 4.0}, "mean_interband_ε2_from_800_to_2500_nm": 50}, "structure": {"cell": {"a": 14.271, "b": 3.979, "c": 6.352, "beta": 106.26}, "sites": [["Pd", "4i", 0.089, 0, 0.453], ["Pd", "4i", 0.1811, 0, 0.9087], ["Pd", "4i", 0.3648, 0, 0.8211], ["Pd", "4i", 0.4547, 0, 0.2741], ["Au", "4i", 0.2737, 0, 0.3613], ["In", "2a", 0, 0, 0]], "relaxed_in": "r²SCAN", "starting_structure": "a guess, made by putting other elements into another crystal's structure, and relaxing or resizing it with learned potentials"}, "ground_state": {"method": "r²SCAN", "program": "dft", "energy_above_hull_meV_per_atom": 0, "magnetic_order": "none"}, "notes_on_the_results": {"notes": ["The free electrons' plasma energy is 4.40 eV (4.9 at 51° from a, 4.3 along b and 3.9 at 35° from c). The plasmon is given for light polarised in the direction in which the crystal conducts best. That polarisation's ε₁ first rises through zero at 6.88 eV, but with an ε₂ of 3.1 that is too damped to count as a plasmon. With such a loss a zero counts only if its width is under a fifth of its energy, and this one's width is more than that energy. That polarisation has no plasmon up to 24 eV.", "For light polarised in the direction in which the crystal conducts best, the ε₂ of the transitions between bands is already over 1 at 0.3 eV, the lowest energy that is looked at, so no onset is given.", "At 633 nm, depending on the polarisation, the reflectance runs from 63 to 67%, a contrast of 3 points by the unrounded values.", "The absorption of a small sphere of it in water has no strong, clear peak between 0.5 and 5 eV, but rises to 87 μm² per μm³ by 5 eV. The sphere's plasmon needs ε₁ near −3.5 and a small ε₂.", "From 6.88 eV to 7.04 eV, ε₁ is negative for one polarisation and positive for another. But to count as hyperbolic it has to be larger in size than ε₂ in both, and no such range is 0.05 eV wide. Within that stretch it comes nearest at 6.95 eV, where ε is −0.06 + 3.2i along b and 0.06 + 3.1i at 43° from a."]}, "run_times": {"this_property": ["r²SCAN single point with independent-particle optics (11 atoms, 392 k-points, 196-point k-mesh for the optics, 192 bands, k·p interpolation between the k-points): 74 s on 16 vCPUs (AMD EPYC)."]}}